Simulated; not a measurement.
{"formula": "NaLi4AuO4", "space_group": "C2/m", "property": "Mössbauer parameters", "of": {"nucleus": "197Au"}, "method": {"name": "r²SCAN", "program": "dft", "known_error": "Those of linear gold(I) were 11 to 38% too small, and those of square-planar gold(III) up to 1.9 mm/s off, most of all where the measured one is near zero."}, "notes": ["Spin–orbit coupling is left out, which can move the gradients at and beside Au. In our tests it moved some heavy elements' by next to nothing, and Bi's in Bi₂Se₃ by over half.", "The remaining notes are on the crystal's structure and ground state.", "In our tests on compounds of Rh, Ir, Pd, Pt or Au with oxygen or a halogen, the gap in r²SCAN was typically 30 to 50% narrower than HSE06's, which may itself be too wide."], "values": {"sites": {"Au": {"isomer_shift_mm_per_s": null, "quadrupole_splitting_mm_per_s": 1.95, "Vzz_1e21_V_per_m2": 18.3, "asymmetry": 0.19, "Vzz_axis": "at 90° to its shortest bond (to O)"}}}, "structure": {"cell": {"a": 4.748, "b": 9.73, "c": 4.748, "beta": 99.46}, "sites": [["Na", "2a", 0, 0, 0], ["Li", "4g", 0, 0.2785, 0], ["Li", "4h", 0, 0.2132, 0.5], ["Au", "2d", 0, 0.5, 0.5], ["O", "8j", 0.2236, 0.349, 0.7356]], "relaxed_in": "r²SCAN", "starting_structure": "a calculated one, made by putting other elements into a structure from the Materials Project or the Crystallography Open Database and relaxing it with the learned potential PET-OMat"}, "ground_state": {"method": "r²SCAN", "program": "dft", "energy_above_hull_meV_per_atom": 3, "magnetic_order": "none"}, "notes_on_the_results": {"notes": ["The parameters are for atoms at rest. Velocities are for the γ ray of 77.3 keV. The splitting has the sign of eQVzz, for the ground level's tabulated quadrupole moment Q of +547 mb (Stone, IAEA, INDC(NDS)-0833, 2021).", "At Au the isomer shift comes out as +1.59 mm/s.", "By Löwdin's projections in the DFT code, Au's d orbitals hold 9.04 electrons, and dxy + dx²−y² − (dxz + dyz)/2 − dz² is −0.64, with z along the axis of Vzz. These counts move charge from anions to cations, so they compare only between sites with like neighbours, and to about 0.03 electron. A positive imbalance makes Vzz more positive, but uneven p orbitals, which aren't counted, often outweigh it.", "The isomer shift is against a source in Pt, from the density at the nucleus by a straight line that is fitted to the measured shifts of 12 sites. It misses those by nearly a fifth of their range, so the shift isn't given as a value."]}, "run_times": {"this_property": ["r²SCAN single point with electric field gradients (10 atoms, 360 k-points): 24 s on 4 vCPUs (Intel Xeon).", "r²SCAN single point (10 atoms, 360 k-points): 18 s on 4 vCPUs (Intel Xeon).", "Together these used 2.8 vCPU-minutes."]}}